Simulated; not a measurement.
{"formula": "MgIr5", "space_group": "R32", "property": "plasma frequency and Fermi velocity", "method": {"name": "r²SCAN", "program": "The DFT code and BoltzTraP2 26.3.1", "known_error": "In our tests on 28 metals, its plasma frequencies missed the measured ones by 13% in the median and were mostly too high, most of all in the magnets Fe and FeSn, at 1.7 and 2.6 times the measured."}, "notes": ["BoltzTraP2 interpolated the bands from 670 irreducible k-points. The sums over the Fermi surface are at 300 K, without spin–orbit coupling. The plasma frequency is Drude's, unscreened. All electrons are taken to have one mean free path λ, which isn't calculated. Correlations that make electrons heavier are left out."], "values": {"plasma_frequency_eV": 3.32, "rms_fermi_velocity_1e5_m_per_s": 2.23, "resistivity_times_mean_free_path_1e-16_ohm_m2": 11.1, "lowest_plasma_frequency_eV": 2.92, "highest_plasma_frequency_eV": 4.0, "resistivity_times_mean_free_path_along_best_axis_1e-16_ohm_m2": 8.28, "resistivity_times_mean_free_path_along_worst_axis_1e-16_ohm_m2": 13.3}, "structure": {"cell": {"a": 4.76, "c": 13.159}, "sites": [["Mg", "3a", 0, 0, 0], ["Ir", "6c", 0, 0, 0.329], ["Ir", "9e", 0.3314, 0, 0.5]], "relaxed_in": "r²SCAN", "starting_structure": "a calculated one from the Alexandria database"}, "ground_state": {"method": "r²SCAN", "program": "dft", "energy_above_hull_meV_per_atom": 95, "magnetic_order": "none"}, "notes_on_the_results": {"notes": ["The plasma frequency is 2.92 eV in the ab plane and 4.00 along c, with a root mean square of 3.32. On their own k-mesh, these sums have 1.22 states per eV and atom at the Fermi level.", "The resistivity times λ is 13.3 × 10⁻¹⁶ Ω m² in the ab plane and 8.28 along c, with a harmonic mean of 11.1."]}, "run_times": {"this_property": ["r²SCAN single point with band energies, 4 runs (6 atoms, 8×8×8 k-mesh): from 19 s (bands at 111 k-points) to 41 s (bands at 320 k-points) on 4 vCPUs (Intel Xeon), summing to 2.2 min.", "r²SCAN single point with band energies (6 atoms, 8×8×8 k-mesh, bands at 670 k-points): 16 s on 16 vCPUs (Intel Xeon).", "BoltzTraP2, band interpolation and Boltzmann transport, 3 runs (6 atoms, 6 bands): from 3 s (111 irreducible k-points) to 5 s (670 irreducible k-points) on 4 vCPUs (AMD EPYC), summing to 11 s.", "Together these used 14 vCPU-minutes."]}}